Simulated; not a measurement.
{"formula": "Sr2GeO4", "space_group": "Pna2_1", "property": "spontaneous polarisation and its reversal", "method": {"name": "r²SCAN, by the Berry phase along a path from a relaxed non-polar structure, at 0 K", "program": "The DFT code, with our own scripts for that structure, the path, the branch and the barrier", "known_error": "In our tests on 22 ferroelectric phases, the polarisation at 0 K was typically 28% from the one measured at finite temperature and usually too high, by half or more in all five with barriers under 5 meV per atom. At worst it was 6.6 times the measured one in SrBi₂Ta₂O₉ and 3.5 times in Sn₂P₂S₆, or 1.9 and 2.3 times other published values, which we took up only after seeing those misses. No measurement tests the barrier or the field."}, "notes": ["The polarisation is the change from the reference, a non-polar structure halfway to the reversed crystal, on the one branch that the Berry phase follows over 8 points of a path from there to the crystal, which are interpolated and not relaxed. It is the charge that this route carries, and one that moves other atoms, or turns whole molecules, can give another size or the opposite sign.", "The reference was relaxed with its symmetry held, and is given with its own axes, origin and order of sites.", "Of six far references that were found, DFT was given only the one that a learned potential, PET-OMat, chose after relaxing each itself. No value here is the potential's.", "The remaining notes are on the crystal's structure and ground state.", "The gap in r²SCAN is typically 20 to 30% too narrow, by our tests."], "caution": "Some of these results are doubtful; see the notes after them.", "values": {"spontaneous_polarisation_μC_per_cm2": 1.0, "switching_barrier_upper_bound_meV_per_atom": 4.8, "polar_well_depth_upper_bound_meV_per_atom": 3.8, "ideal_switching_field_upper_bound_MV_per_cm": null, "its_components_along_the_axes_μC_per_cm2": {"c": 1.0}, "quanta_between_branches_μC_per_cm2": {"c": 19.1}, "shifts_along_the_polarisation_Å": {"Sr1": 0.04, "Sr2": 0.0, "Sr3": 0.01, "Sr4": 0.0, "Ge1": -0.01, "Ge2": 0.02, "O1": 0.16, "O2": -0.17, "O3": 0.0, "O4": 0.01, "O5": -0.07, "O6": 0.02, "O7": 0.07, "O8": -0.02}, "reference_band_gap_eV": 4.43, "reference_energy_above_the_crystal_meV_per_atom": 3.8, "reference_structure": {"space_group": "P2_1/c", "cell": {"a": 9.916, "b": 5.844, "c": 14.415, "beta": 90.13}, "sites": [["Sr", "4e", 0.0688, 0.2265, 0.1734], ["Sr", "4e", 0.204, 0.7341, 0.504], ["Sr", "4e", 0.3007, 0.7135, 0.2534], ["Sr", "4e", 0.4221, 0.2307, 0.4178], ["Ge", "4e", 0.0853, 0.2248, 0.395], ["Ge", "4e", 0.4147, 0.2431, 0.1412], ["O", "4e", 0.0522, 0.2448, 0.5124], ["O", "4e", 0.0657, 0.6798, 0.1691], ["O", "4e", 0.1521, 0.0148, 0.8551], ["O", "4e", 0.2002, 0.0068, 0.366], ["O", "4e", 0.2912, 0.0304, 0.1313], ["O", "4e", 0.3601, 0.0027, 0.5849], ["O", "4e", 0.4371, 0.6655, 0.4196], ["O", "4e", 0.4497, 0.1726, 0.755]]}}, "structure": {"cell": {"a": 14.306, "b": 5.877, "c": 9.936}, "sites": [["Sr", "4a", 0.0442, 0.2237, 0], ["Sr", "4a", 0.1209, 0.203, 0.3672], ["Sr", "4a", 0.1286, 0.728, 0.7721], ["Sr", "4a", 0.2035, 0.7088, 0.142], ["Ge", "4a", 0.0207, 0.2723, 0.6536], ["Ge", "4a", 0.2355, 0.7188, 0.486], ["O", "4a", 0.005, 0.0458, 0.7651], ["O", "4a", 0.0301, 0.4782, 0.2221], ["O", "4a", 0.0433, 0.7865, 0.0051], ["O", "4a", 0.1232, 0.82, 0.5186], ["O", "4a", 0.1364, 0.3313, 0.6134], ["O", "4a", 0.2025, 0.1444, 0.135], ["O", "4a", 0.2038, 0.4652, 0.9305], ["O", "4a", 0.2478, 0.5074, 0.3624]], "relaxed_in": "r²SCAN", "starting_structure": "a calculated one from the Materials Project"}, "ground_state": {"method": "r²SCAN", "program": "dft", "energy_above_hull_meV_per_atom": 0, "magnetic_order": "none"}, "notes_on_the_results": {"notes": ["The shifts of the crystal's sites run from the reference to the crystal, and are measured from the mean of the O atoms. The largest shift in any direction is 0.63 Å, of O.", "The path has a hump, 55% of the way from the crystal to the reference. It may be far smaller or absent on a better path, and another route could be easier. Without the hump, the barrier would be the reference's own height.", "No switching field is given, since that needs a clear barrier, and a polarisation that is sizeable and grows steadily all along the path.", "The path has a gap at every point that was calculated.", "The search went on to far references, which take a large shear, or a shift of over 1.2 Å for some atom or 0.56 Å as a root mean square. Their paths' values are printed only for comparison, since a real crystal may well not switch by so long a route.", "A far one, in space group P2/c, lies 34.1 meV per atom above the crystal. Its unrelaxed path's barrier is 44.1 meV per atom, and it carries 1.0 μC/cm²."]}, "run_times": {"this_property": ["r²SCAN relaxation, 4 runs (56 atoms): from 27 s (12 k-points, 6 steps) to 44 s (48 k-points, 2 steps) on 16 vCPUs (AMD EPYC), summing to 2.4 min.", "r²SCAN single point (56 atoms, 48 k-points): 33 s on 16 vCPUs (AMD EPYC).", "r²SCAN single point with band energies, 4 runs (56 atoms, 12 k-points): from 30 s (bands at 21 k-points) to 51 s (bands at 46 k-points) on 16 vCPUs (AMD EPYC), summing to 2.8 min.", "r²SCAN single point with Berry-phase polarisation, 18 runs (56 atoms, 30 k-points): 2.6 to 5.2 min each on 16 vCPUs (AMD EPYC), summing to 72 min.", "The learned potential PET-OMat, screening of polarisation-switching paths (56 atoms, 6 paths): 2.2 min on 4 vCPUs (AMD EPYC).", "Together these used 21 vCPU-hours."]}}